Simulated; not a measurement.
{"guest": "N", "face": "Mo(110)", "about": "N on the face and between the atoms under it. That bears on whether it gathers at the face of a growing film of Mo, or is buried in it. The face was cut from the crystal with a = 3.15 Å.", "coverage": "6 N atoms in the cell, or 10.7 on each nm². One goes under the face while the others stay on their sites.", "method": "Plane-wave PAW DFT in VASP 6.6.1, with its usual datasets at 450 eV. rev-vdW-DF2 made the structures, from the proposals of the learned potential PET-MAD. RPBE, BEEF-vdW and r²SCAN+rVV10 are single points on those, with all lengths scaled to each one's own lattice. The face is an ideal one, in a small cell with no other defect, and energies are electronic unless they say otherwise. The slab is Mo48, 11.1 Å thick with its lowest 16 atoms held, in a cell of 0.56 nm² by 24.6 Å. Its k-mesh is 3×3 for structures and 5×5 for energies, which are extrapolated from a Gaussian smearing of 0.2 eV, and have a dipole correction. The slab's runs have no spin, and each state was tested for a magnet from one start in rev-vdW-DF2. Against rev-vdW-DF2's, lengths are +0.9% in RPBE, +0.6% in BEEF-vdW, +0.0% in r²SCAN+rVV10. A depth is measured from the surface that a ball of radius 4 Å traces as it rolls over the film's nuclei. An atom is on the face where that is negative, shallow down to 2.15 Å, and deep from there to 4.3 Å.", "search": "PET-MAD relaxed 64 layers on the lone atom's sites, and DFT 3 of them. The layer is the lowest whose atoms all stay apart and on the face. The atom that goes under is PET-MAD's most weakly bound, among those whose removal moves no other by over 0.9 Å, if there are any. PET-MAD relaxed 377 starts of that atom, on the face and under it, and found 67 minima that leave the other atoms on their sites. DFT relaxed the lowest few of each zone. A zone's state is the lowest that ended there. Any structure in which whole planes of the film had slid was set aside, even if lower, since these values are for the unfaulted film. PET-MAD then tried 96 bands between near minima, and 48 pushes of the atom. A top is the highest saddle that DFT converged on the lowest route that was found between two states, and was followed down on both sides. A route may begin at any site on the face whose depth is less than −0.8 Å, since moves along the face are taken to be easier. A lower state or route may exist, and a hop this near the face needn't have the bulk's barrier. Last, as a test, each buried state with a film atom over 0.6 Å off its clean site was shaken at random, by about 0.08 Å an atom, and relaxed again. One such shake can miss an unstable state.", "known_errors": ["Our check against measurements, mostly quoted ones, had only lone atoms in pure metals, with no halogen and only two on a lattice site. It added the interstitials' zero-point energies. For the deepest H's energy against the enthalpy of solution in the bulk, in 14 cases (H), rev-vdW-DF2 was off by a mean 0.11 eV (24% of their mean size), and by 21% in the changes between them, which met our mark. The first figure is 42% in RPBE, 52% in BEEF-vdW and 23% in r²SCAN+rVV10. For the face's state against the deepest, beside the enthalpy of segregation, in 15 cases (C, S, Si and H), rev-vdW-DF2 was off by a mean 0.29 eV (23% of their mean size), and by 56% in the changes between them, which missed our mark. The first figure is 25% in RPBE, 25% in BEEF-vdW and 30% in r²SCAN+rVV10. Those on a lattice site were off by 0.70 eV (50%) and 0.75 eV (79%), against measurements that we had marked beforehand as weak.", "For the barriers against measured ones, most of which are of diffusion in the bulk and were set beside the inner hop's, in 15 cases (C, H, N and O), rev-vdW-DF2 was off by a mean 0.24 eV (18% of their mean size), and by 34% in the changes between them, which missed our mark. The first figure is 17% in RPBE, 19% in BEEF-vdW and 19% in r²SCAN+rVV10.", "In random samples, the differences between a case's states and tops moved by a mean 0.01 eV (1% of their mean size) and at most 0.10 eV, in 174 cases, with two more k-points each way in rev-vdW-DF2. Lone atoms' formation energies then moved by a mean 0.01 eV (1% of their mean size) and at most 0.14 eV, in 171 cases. The Bader charges' grid wasn't tested.", "Our DFT code, a second code with its own datasets, differed on the energies between states and tops by a mean 0.02 eV (1% of their mean size) and at most 0.14 eV, in 122 cases, and in r²SCAN+rVV10 by a mean 0.02 eV (1% of their mean size) and at most 0.15 eV, in 122 cases. It didn't repeat the formation energies.", "On lattice sites, a larger slab moved those differences in rev-vdW-DF2 by a mean 0.11 eV (13% of their mean size) and at most 0.53 eV, in 18 cases, and the formation energies by a mean 0.09 eV (5% of their mean size) and at most 0.59 eV, in 20 cases.", "Between the atoms, a larger slab moved those differences in rev-vdW-DF2 by a mean 0.08 eV (4% of their mean size) and at most 0.37 eV, in 9 cases, and the formation energies by a mean 0.05 eV (4% of their mean size) and at most 0.20 eV, in 9 cases.", "With three times the starts, on the same potential, 1 of 119 states and 1 of 15 tops were new or over 0.05 eV lower."], "states": {"on the face": {"mean_formation_energy_eV": {"from": "NH3 less 3/2 H2, in the gas", "rev-vdW-DF2": -0.53, "RPBE": -0.14, "BEEF-vdW": -0.37, "r²SCAN+rVV10": -0.48, "range": "0.39 eV, 103% of their mean size", "signs": "agree"}, "in_rev-vdW-DF2": {"depth_Å": -0.31, "height_over_the_clean_face's_outermost_atoms_Å": 0.07, "nearest_neighbours_Å": {"Mo": [1.91, 1.93, 2.11, 2.12, 2.18]}, "nearest_other_guest_Å": 2.64, "bader_charge_e": -1.37, "largest_move_of_a_film_atom_Å": 0.47, "strain_energy_of_the_film_without_its_guests_on_the_structures_mesh_eV": 1.74, "wavenumbers_cm-1": "324 533 870", "it_and_its_neighbours_Å": "N 0.00 0.00 0.07; Mo -1.59 1.03 0.28; Mo 1.55 -1.14 0.18; Mo 1.27 1.69 0.12; Mo -1.19 -1.75 -0.08; Mo 0.04 -0.01 -2.11; N -2.33 2.52 1.31; N 2.34 -2.52 1.29; N 2.32 0.40 1.27; N 2.19 3.09 1.23; N -2.51 -0.91 1.09"}}, "shallow": {"energy_over_that_on_the_face_eV": {"signs": "agree"}, "in_rev-vdW-DF2": {"depth_Å": 0.95, "height_over_the_clean_face's_outermost_atoms_Å": -0.89, "nearest_neighbours_Å": {"Mo": [1.97, 2.04, 2.13, 2.13, 2.15, 2.23]}, "nearest_other_guest_Å": 2.84, "bader_charge_e": -1.44, "largest_move_of_a_film_atom_Å": 0.79, "strain_energy_of_the_film_without_its_guests_on_the_structures_mesh_eV": 2.48, "wavenumbers_cm-1": "462 478 695"}}, "deep": {"energy_over_that_on_the_face_eV": {"signs": "agree"}, "in_rev-vdW-DF2": {"depth_Å": 3.18, "height_over_the_clean_face's_outermost_atoms_Å": -3.17, "nearest_neighbours_Å": {"Mo": [1.99, 2.0, 2.14, 2.14, 2.14, 2.16]}, "nearest_other_guest_Å": 4.69, "bader_charge_e": -1.44, "largest_move_of_a_film_atom_Å": 0.92, "strain_energy_of_the_film_without_its_guests_on_the_structures_mesh_eV": 4.15, "wavenumbers_cm-1": "435 466 729", "it_and_its_neighbours_Å": "N 0.00 0.00 -3.17; Mo 0.77 1.06 -1.67; Mo -0.84 -1.18 -4.56; Mo -1.87 -0.04 -2.15; Mo 1.82 -0.08 -4.29; Mo -0.68 1.69 -4.31; Mo 0.56 -1.82 -2.15; N 3.25 2.00 1.09; N 0.20 -2.43 1.24; N 0.03 0.51 1.49; N 0.11 3.40 1.35; N 3.16 -0.88 0.32"}}}, "barriers": {"rates": "By transition-state theory for one atom, at kT/h over the highest in free energy of the top and the two states, with no tunnelling or count of equivalent paths. Only that atom vibrates, harmonically and as in rev-vdW-DF2, with modes under 50 cm⁻¹ raised to that. At a top it has the two modes across its own motion.", "°C": [200, 300, 400], "from the face to the shallow state": {"route": "PET-MAD's route has 10 saddles, of which DFT tried the highest 4. DFT tried the tops of 3 routes.", "inward": {"no_single_barrier_or_rate": "On PET-MAD the route passes a minimum 0.4 eV under this state, at a depth of 1.0 Å, from which it has to climb 1.0 eV. If it is that deep, it would hold the atom, and the top's height wouldn't give the time that this way takes."}, "outward": {"barrier_eV": {"rev-vdW-DF2": 1.57, "RPBE": 1.64, "BEEF-vdW": 1.65, "r²SCAN+rVV10": 1.74, "range": "0.17 eV, 10% of their mean size"}, "rev-vdW-DF2_zero_point_change_to_the_top_eV": -0.04, "rev-vdW-DF2_prefactor_at_300_°C_per_s": "9.4e+12", "log10_rate_constant_per_s": {"rev-vdW-DF2": [-3.5, -0.5, 1.5], "RPBE": [-4.1, -1.1, 1.0], "BEEF-vdW": [-4.3, -1.2, 0.9], "r²SCAN+rVV10": [-5.2, -2.0, 0.2], "range": [1.7, 1.5, 1.3]}}, "top_in_rev-vdW-DF2": {"depth_Å": 1.07, "height_over_the_clean_face's_outermost_atoms_Å": -0.82, "nearest_neighbours_Å": {"Mo": [2.0, 2.0, 2.17, 2.18, 2.22]}, "nearest_other_guest_Å": 2.63, "bader_charge_e": -1.32, "largest_move_of_a_film_atom_Å": 1.06, "strain_energy_of_the_film_without_its_guests_on_the_structures_mesh_eV": 4.32, "wavenumbers_cm-1": "397 643"}, "minima_on_its_two_sides_in_rev-vdW-DF2": {"outer": {"is": "with a further guest on another site", "depth_Å": 0.06, "eV_against_the_top_on_the_structures_mesh": -0.82}, "inner": {"is": "shallow", "depth_Å": 1.0, "eV_against_the_top_on_the_structures_mesh": -0.51}}}, "from the shallow state to the deep state": {"route": "PET-MAD's route has 9 saddles, of which DFT tried the highest 4. DFT tried the tops of 2 routes.", "inward": {"barrier_eV": {"rev-vdW-DF2": 1.82, "RPBE": 1.69, "BEEF-vdW": 1.74, "r²SCAN+rVV10": 1.91, "range": "0.22 eV, 12% of their mean size"}, "rev-vdW-DF2_zero_point_change_to_the_top_eV": -0.02, "rev-vdW-DF2_prefactor_at_300_°C_per_s": "7.3e+12", "log10_rate_constant_per_s": {"rev-vdW-DF2": [-6.4, -3.0, -0.6], "RPBE": [-4.9, -1.8, 0.4], "BEEF-vdW": [-5.5, -2.3, 0.0], "r²SCAN+rVV10": [-7.3, -3.8, -1.3], "range": [2.4, 2.0, 1.7]}}, "outward": {"barrier_eV": {"rev-vdW-DF2": 1.11, "RPBE": 0.93, "BEEF-vdW": 0.94, "r²SCAN+rVV10": 1.08, "range": "0.18 eV, 18% of their mean size"}, "rev-vdW-DF2_zero_point_change_to_the_top_eV": -0.02, "rev-vdW-DF2_prefactor_at_300_°C_per_s": "7.1e+12", "log10_rate_constant_per_s": {"rev-vdW-DF2": [1.2, 3.3, 4.7], "RPBE": [3.1, 4.8, 6.1], "BEEF-vdW": [3.0, 4.8, 6.0], "r²SCAN+rVV10": [1.6, 3.6, 5.0], "range": [1.9, 1.5, 1.4]}}, "top_in_rev-vdW-DF2": {"depth_Å": 2.72, "height_over_the_clean_face's_outermost_atoms_Å": -2.62, "nearest_neighbours_Å": {"Mo": [1.95, 1.95, 1.95, 1.98]}, "nearest_other_guest_Å": 4.18, "bader_charge_e": -1.34, "largest_move_of_a_film_atom_Å": 0.43, "strain_energy_of_the_film_without_its_guests_on_the_structures_mesh_eV": 2.66, "wavenumbers_cm-1": "618 681"}, "minima_on_its_two_sides_in_rev-vdW-DF2": {"outer": {"is": "shallow", "depth_Å": 2.02, "eV_against_the_top_on_the_structures_mesh": -0.83}, "inner": {"is": "deep", "depth_Å": 3.18, "eV_against_the_top_on_the_structures_mesh": -1.06}}}}, "doubts": ["Some of these results are doubtful; see the notes after them."], "notes_on_the_results": {"doubts": ["The deep state has a whole plane of the film shifted sideways by 0.3 Å, so its energy may depend on the slab's size."]}, "run_times": ["rev-vdW-DF2 single points on a crystal at several volumes in VASP (1 atoms): 353 s on 16 vCPUs (AMD EPYC).", "RPBE single points on a crystal at several volumes in VASP (1 atoms): 25 s on 16 vCPUs (AMD EPYC).", "BEEF-vdW single points on a crystal at several volumes in VASP (1 atoms): 420 s on 16 vCPUs (AMD EPYC).", "r²SCAN+rVV10 single points on a crystal at several volumes in VASP (1 atoms): 94 s on 16 vCPUs (AMD EPYC).", "a search with the learned potential PET-MAD, 9 runs (48 to 54 atoms): 23 to 3,374 s each on 16 vCPUs (AMD EPYC, Intel Xeon).", "rev-vdW-DF2 relaxation of a slab in VASP, with the learned potential PET-MAD choosing the steps, 24 runs (48 to 54 atoms): 647 to 2,801 s each on 16 vCPUs (AMD EPYC, Intel Xeon).", "rev-vdW-DF2 single point on a slab in VASP, with Bader's charges by critic2, 7 runs (48 to 54 atoms): 778 to 1,622 s each on 16 vCPUs (AMD EPYC, Intel Xeon).", "RPBE, BEEF-vdW and r²SCAN+rVV10 single points on a slab in VASP, 6 runs (48 to 54 atoms): 3,210 to 5,977 s each on 16 vCPUs (AMD EPYC).", "rev-vdW-DF2 test for spin in VASP (48 atoms): 1,898 s on 16 vCPUs (AMD EPYC).", "rev-vdW-DF2 test for spin, force constants of a guest, and single point without it in VASP, 5 runs (54 atoms): 2,812 to 4,172 s each on 16 vCPUs (AMD EPYC, Intel Xeon).", "rev-vdW-DF2 search for a saddle in VASP, with the learned potential PET-MAD choosing the steps, 14 runs (54 atoms): 1,261 to 4,596 s each on 16 vCPUs (AMD EPYC, Intel Xeon).", "rev-vdW-DF2 band between two minima in VASP, with the learned potential PET-MAD choosing the steps, 3 runs (54 atoms): 6,176 to 12,044 s each on 32 vCPUs (AMD EPYC).", "rev-vdW-DF2 relaxations from a saddle's two sides in VASP, with the learned potential PET-MAD choosing the steps, 2 runs (54 atoms): 4,566 to 6,025 s each on 16 vCPUs (AMD EPYC).", "rev-vdW-DF2 relaxation of a molecule, and its single points in four functionals, in VASP, 2 runs (2 to 4 atoms): 132 to 197 s each on 16 vCPUs (AMD EPYC, Intel Xeon)."]}